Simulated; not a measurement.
{"formula": "NbFePd6", "space_group": "P4/mmm", "property": "magnetic ground state among collinear orders", "method": {"name": "r²SCAN", "program": "dft", "known_error": "On metals of V to Ni other than oxides and halides in our tests, it told rightly whether a magnet has a net moment or is an antiferromagnet in 82 of 96, made strong magnets' net moments 14% too large on average, and gave moments to 13 of 22 that have no magnetic order. Its competing phases and elements may have used any of our builds. Put on one zero, their energies agreed within 0.13 meV per atom in nine of ten, but about one magnetic run in fifty ended in another state."}, "notes": ["The moments are spins alone, and a site's is that within a sphere whose radius is about 0.4 of its atom's shortest bond.", "A label such as Pd3 counts that element's sites, in the structure's order.", "Plain r²SCAN's moments in the antiferromagnetic metals that we tested were about right where the measured ones are large, but 1 to 2 μB too high where those are about 2 μB or less. Plain r²SCAN also gives moments, small or large, to many metals that have no magnetic order."], "caution": "Some of these results are doubtful; see the notes after them.", "values": {"magnetic_order": "antiferromagnetic", "kind_of_order_is_decided_in_this_method": true, "net_moment_μB_per_formula_unit": 0.0, "site_moments_μB": {"Nb": [0.05, -0.05], "Fe": [3.59, -3.59], "Pd3": [0.05, -0.05, 0.0]}, "list_of_orders": [{"order": "the ground state's order (spins opposed in half of the Fe–Fe pairs at 3.91 Å and none at 7.80 Å)", "energy_meV_per_magnetic_atom": -33}, {"order": "spins opposed in half of the Fe–Fe pairs at 3.91 Å and all at 7.80 Å", "energy_meV_per_magnetic_atom": -14.1}, {"order": "parallel spins", "energy_meV_per_magnetic_atom": 0}, {"order": "spins opposed in none of the Fe–Fe pairs at 3.91 Å and all at 7.80 Å", "energy_meV_per_magnetic_atom": 3.5}, {"order": "spins opposed in all of the Fe–Fe pairs at 3.91 Å and none at 7.80 Å", "energy_meV_per_magnetic_atom": 37}]}, "structure": {"cell": {"a": 3.912, "c": 7.767}, "sites": [["Nb", "1a", 0, 0, 0], ["Fe", "1b", 0, 0, 0.5], ["Pd", "1c", 0.5, 0.5, 0], ["Pd", "1d", 0.5, 0.5, 0.5], ["Pd", "4i", 0, 0.5, 0.249]], "relaxed_in": "r²SCAN", "starting_structure": "a calculated one from the Alexandria database"}, "ground_state": {"method": "r²SCAN", "program": "dft", "energy_above_hull_meV_per_atom": 0}, "notes_on_the_results": {"notes": ["By their coarse meshes of k-points, the list's energies can be several meV off.", "Spins are opposed in half of the Fe–Fe pairs at 3.91 Å and in all at 5.53 Å. The spins form alternating (100) layers, 3.9 Å apart.", "This is the lowest state found from seven collinear starts. The list's distances and energies, per Fe, are from rougher runs with fewer k-points, on the structure relaxed from parallel spins. With the two compared states relaxed and with the full k-points, this state lies 33 meV per Fe below parallel spins. The list leaves out further states, from +38 up.", "In its magnetic order, a distortion strains the crystal by up to 0.3%, which is averaged out in the structure that is given."]}}